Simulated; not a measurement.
{"formula": "Sc3Zr2In3", "space_group": "Immm", "property": "orbital make-up of the electronic states", "method": {"name": "r²SCAN, with Löwdin's projections of the states", "program": "our DFT code", "known_error": "In our tests on 61 crystals, our DFT code and VASP agreed within 0.05 eV on a centre and 1 point on a share nine times in ten, but another choice of orbitals often changes a share by 10 to 60% of itself, and typically moves a centre by 0.1 eV, or by 0.3 for an early metal's d and 0.7 for a metal's p."}, "notes": ["Our DFT code projects the states on free atoms' orbitals, made orthogonal by Löwdin's method, and our own script averages over energy, so counts and shares are approximate.", "A shell's centre is the mean energy of the middle 80% of its filled states, over all its element's atoms, and its marks are the means around their 10% and 90% points. Its count includes its share of the bonds, so a formally empty shell has one too.", "Energies are from the Fermi level, and states are counted down to −17 eV. A shell may have gaps between its marks, so its centre is a mean and needn't be a level. Weight in a distant band can pull a mark far out, and the centre too.", "Densities of states are of both spins, and are converged to about 5%, except beside narrow peaks and in dips. Those at the Fermi level are averaged over about 0.1 eV, so beside a steep edge they take in its tail.", "The rest of the states lies in shells that aren't named, such as most elements' outer s, or in no orbital, as between the atoms. Most metals' empty p shells aren't projected on, so their neighbours' counts and shares take in part of that weight.", "The d shell of Sc is wide enough to take in part of the neighbours' states, so its weight in the filled states and at the Fermi level can be too high.", "These states are calculated without spin–orbit coupling, which would split In 5p."], "caution": "The crystal's structure or ground state is in some doubt; see the notes after the results.", "values": {"filled_shells": {"Sc 3d": {"electrons_per_atom": 1.8, "centre_eV": -1.3, "lower_mark_eV": -4.3, "upper_mark_eV": -0.2}, "Zr 4d": {"electrons_per_atom": 3.1, "centre_eV": -1.21, "lower_mark_eV": -3.3, "upper_mark_eV": -0.3}, "In 5s": {"electrons_per_atom": 1.2, "centre_eV": -5.84, "lower_mark_eV": -7.6, "upper_mark_eV": -2.9}, "In 5p": {"electrons_per_atom": 2.5, "centre_eV": -2.2, "lower_mark_eV": -5.3, "upper_mark_eV": -0.6}}, "states_at_the_fermi_level_per_eV_per_atom": 0.65, "mean_states_per_eV_per_atom_in_ranges_from_the_fermi_level": {"−1.5 to 0 eV": 0.94, "−0.3 to 0 eV": 0.79, "0 to 0.3 eV": 0.63, "0 to 1.5 eV": 0.82}, "shares_at_the_fermi_level_percent": {"Zr 4d": 39, "Sc 3d": 38, "In 5p": 15, "In 5s": 1, "the rest": 6}, "states_at_the_fermi_level_per_eV_per_atom_of_its_element": {"Sc 3d": 0.66, "Zr 4d": 1.01, "In 5s": 0.018, "In 5p": 0.27}}, "structure": {"cell": {"a": 4.297, "b": 4.457, "c": 18.841}, "sites": [["Sc", "2a", 0, 0, 0], ["Sc", "4j", 0.5, 0, 0.3787], ["Zr", "4i", 0, 0, 0.2454], ["In", "2c", 0.5, 0.5, 0], ["In", "4j", 0.5, 0, 0.1279]], "relaxed_in": "r²SCAN", "starting_structure": "a calculated one from the Alexandria database"}, "ground_state": {"method": "r²SCAN", "program": "our DFT code", "energy_above_hull_meV_per_atom": 21, "magnetic_order": "antiferromagnetic", "kind_of_order_is_decided_in_this_method": false}, "notes_on_the_results": {"notes": ["Within 1.5 eV of the Fermi level the density of states, per eV and atom and averaged over about 0.1 eV, is highest (1.21) at −0.75 eV. It stays above half of that from −1.63 to +0.08 eV, which reaches beyond those 1.5 eV. Within 1.5 eV of the Fermi level it is lowest (0.59) at +0.10 eV.", "The remaining notes are on the crystal's structure and ground state.", "The magnetic order is undecided, since the lowest states are too close to rank with confidence. DFT often gives a metal weak moments that the real one lacks, so this one's may not be real."]}, "run_times": {"this_property": ["Our DFT code, r²SCAN single point with density of states (16 atoms, 320 k-points, 1,800-point k-mesh for the density of states, spin-polarised): 4.8 min on 16 vCPUs (AMD EPYC)."]}}